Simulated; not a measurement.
{"series": "interstitial H beside site 52 in a stack of monoclinic HfO₂(001) on amorphous SiO₂, and in stacks of the same bonding, by the share of Zr among Hf and Zr", "what_changes": "the share of Zr among Hf and Zr", "about": "These values are gathered from the members' own records, and the series may have further members that aren't given here. A pair of members is compared in the methods that have both. The methods disagree on it if two put it in opposite orders, each by more than any stated margin, and it's otherwise too close to tell if one is within that margin. Signs are counted likewise. A percentage is null where the mean size is within the margin. Agreement between methods doesn't show that they're right.", "quantities": [{"quantity": "the formation energy of charge −1, in eV, with atoms exchanged with their elements and the Fermi level at the valence edge that each member names", "methods_and_checks": ["Plane-wave PAW DFT, with waves that fade out about a cutoff of 510 eV and end at 561, the one k-point (¼, ¼, ¼) and 0.01 eV of Gaussian smearing. The meta-GGA r²SCAN and the screened hybrid HSE06 each relaxed all the atoms, at a fixed lattice. Each cell is a periodic stack of 200 to 350 atoms or so, and a charge's images are corrected for in a model of layered dielectrics. Each charge has the lowest form that a search found near that site with the charge kept at the defect. Where a level lies outside the stack's gap, one of its charges is only metastable, and may lie several eV over a form that gives its carrier to the bands. A layer's band edges are calculated apart, in the same functional on a k-mesh, and lined up by the potential at its inner atoms. They are the bulk material's, and lack a thin layer's confinement, though a monolayer's are those of the lone sheet. A crystal's have r²SCAN's shift from spin–orbit coupling, which nothing else has, and a glass's lie in the tails of its bands. Against 10 measured levels of dangling bonds at Si and SiC under SiO₂, HSE06 was 0.58 eV off on average (28% of the gap). That failed our check, as it did no better between like cases than predicting no change. On Si its +1/0 levels were on average 0.31 eV too low (28%), and its 0/−1 levels 0.13 eV too high (12%). On SiC those of a C adatom over a second-layer C, which may not be the measured centre, were 2.01 eV too high (62%). Against 46 measured levels of main-group defects in bulk crystals, placed in the middle of such stacks' channels, HSE06 gave a value for 43, and was 0.13 eV off on average (7% of the gap). That missed our marks, but beat predicting no change between like cases. Against 24 measured levels of transition metals placed likewise, HSE06 was 0.18 eV off on average (13% of the gap). That passed our check. Against 9 measured levels in insulators, which are less surely assigned, HSE06 gave a value for 7, and was 0.54 eV off on average (8% of the insulator's calculated gap), mostly too low. That missed our marks, but beat predicting no change between like cases. Against 36 measured valence offsets at insulators, HSE06 was 0.73 eV off on average (36% of their size), mostly too low. That missed our marks, but beat predicting no change between like cases. HSE06's isotropic hyperfine couplings were a median of 22% from 9 measured ones. That missed our marks, but beat predicting no change between like cases."], "members": [{"member": "0%: interstitial H, 4.5 Å into the monoclinic HfO₂ from interface 1, monoclinic HfO₂(001) under amorphous SiO₂ (started beside O52), from the valence edge of monoclinic HfO₂", "note": "In HSE06's charge 0 the H is no atom or hydride, but still a proton on an anion, and each electron beyond charge +1 lies on the stack's own atoms beside it.", "HSE06": 5.42, "HISS": 6.14, "r²SCAN": 4.61}, {"member": "100%: interstitial H, 4.6 Å into the monoclinic ZrO₂ from interface 1, monoclinic ZrO₂(001) under amorphous SiO₂ (started beside O52), from the valence edge of monoclinic ZrO₂", "note": "In charge −1 the atoms ended in different forms in HSE06 and r²SCAN, so part of their difference is one of structure. In HSE06's charge 0 the H is no atom or hydride, but still a proton on an anion, and each electron beyond charge +1 lies on the stack's own atoms beside it.", "HSE06": 5.23, "HISS": 5.95, "r²SCAN": 4.45}], "agreement": {"margin": 0.05, "all methods": {"on_each_member's_sign": {"agree": 2, "disagree": 0}, "on_each_pair's_order": {"agree": 1, "disagree": 0}}, "HISS against HSE06": {"on_each_member's_sign": {"agree": 2, "disagree": 0}, "on_each_pair's_order": {"agree": 1, "disagree": 0}, "mean_difference": 0.72, "mean_absolute_difference_as_percent_of_the_mean_size": 13.5, "mean_absolute_difference_in_changes_between_members_as_percent_of_their_mean_size": 0.0}, "r²SCAN against HSE06": {"on_each_member's_sign": {"agree": 2, "disagree": 0}, "on_each_pair's_order": {"agree": 1, "disagree": 0}, "mean_difference": -0.795, "mean_absolute_difference_as_percent_of_the_mean_size": 14.9, "mean_absolute_difference_in_changes_between_members_as_percent_of_their_mean_size": 15.8}}}, {"quantity": "the formation energy of charge 0, in eV, with atoms exchanged with their elements", "methods_and_checks": ["Plane-wave PAW DFT, with waves that fade out about a cutoff of 510 eV and end at 561, the one k-point (¼, ¼, ¼) and 0.01 eV of Gaussian smearing. The meta-GGA r²SCAN and the screened hybrid HSE06 each relaxed all the atoms, at a fixed lattice. Each cell is a periodic stack of 200 to 350 atoms or so, and a charge's images are corrected for in a model of layered dielectrics. Each charge has the lowest form that a search found near that site with the charge kept at the defect. Where a level lies outside the stack's gap, one of its charges is only metastable, and may lie several eV over a form that gives its carrier to the bands. A layer's band edges are calculated apart, in the same functional on a k-mesh, and lined up by the potential at its inner atoms. They are the bulk material's, and lack a thin layer's confinement, though a monolayer's are those of the lone sheet. A crystal's have r²SCAN's shift from spin–orbit coupling, which nothing else has, and a glass's lie in the tails of its bands. Against 10 measured levels of dangling bonds at Si and SiC under SiO₂, HSE06 was 0.58 eV off on average (28% of the gap). That failed our check, as it did no better between like cases than predicting no change. On Si its +1/0 levels were on average 0.31 eV too low (28%), and its 0/−1 levels 0.13 eV too high (12%). On SiC those of a C adatom over a second-layer C, which may not be the measured centre, were 2.01 eV too high (62%). Against 46 measured levels of main-group defects in bulk crystals, placed in the middle of such stacks' channels, HSE06 gave a value for 43, and was 0.13 eV off on average (7% of the gap). That missed our marks, but beat predicting no change between like cases. Against 24 measured levels of transition metals placed likewise, HSE06 was 0.18 eV off on average (13% of the gap). That passed our check. Against 9 measured levels in insulators, which are less surely assigned, HSE06 gave a value for 7, and was 0.54 eV off on average (8% of the insulator's calculated gap), mostly too low. That missed our marks, but beat predicting no change between like cases. Against 36 measured valence offsets at insulators, HSE06 was 0.73 eV off on average (36% of their size), mostly too low. That missed our marks, but beat predicting no change between like cases. HSE06's isotropic hyperfine couplings were a median of 22% from 9 measured ones. That missed our marks, but beat predicting no change between like cases."], "members": [{"member": "0%: interstitial H, 4.7 Å into the monoclinic HfO₂ from interface 1, monoclinic HfO₂(001) under amorphous SiO₂ (started beside O52), from the valence edge of monoclinic HfO₂", "note": "In HSE06's charge 0 the H is no atom or hydride, but still a proton on an anion, and each electron beyond charge +1 lies on the stack's own atoms beside it.", "HSE06": 2.68, "HISS": 2.82, "r²SCAN": 2.64}, {"member": "100%: interstitial H, 4.7 Å into the monoclinic ZrO₂ from interface 1, monoclinic ZrO₂(001) under amorphous SiO₂ (started beside O52), from the valence edge of monoclinic ZrO₂", "note": "In charge −1 the atoms ended in different forms in HSE06 and r²SCAN, so part of their difference is one of structure. In HSE06's charge 0 the H is no atom or hydride, but still a proton on an anion, and each electron beyond charge +1 lies on the stack's own atoms beside it.", "HSE06": 2.21, "HISS": 2.34, "r²SCAN": 2.15}], "agreement": {"margin": 0.05, "all methods": {"on_each_member's_sign": {"agree": 2, "disagree": 0}, "on_each_pair's_order": {"agree": 1, "disagree": 0}}, "HISS against HSE06": {"on_each_member's_sign": {"agree": 2, "disagree": 0}, "on_each_pair's_order": {"agree": 1, "disagree": 0}, "mean_difference": 0.135, "mean_absolute_difference_as_percent_of_the_mean_size": 5.5, "mean_absolute_difference_in_changes_between_members_as_percent_of_their_mean_size": 2.1}, "r²SCAN against HSE06": {"on_each_member's_sign": {"agree": 2, "disagree": 0}, "on_each_pair's_order": {"agree": 1, "disagree": 0}, "mean_difference": -0.05, "mean_absolute_difference_as_percent_of_the_mean_size": 2.0, "mean_absolute_difference_in_changes_between_members_as_percent_of_their_mean_size": 4.3}}}, {"quantity": "the formation energy of charge +1, in eV, with atoms exchanged with their elements and the Fermi level at the valence edge that each member names", "methods_and_checks": ["Plane-wave PAW DFT, with waves that fade out about a cutoff of 510 eV and end at 561, the one k-point (¼, ¼, ¼) and 0.01 eV of Gaussian smearing. The meta-GGA r²SCAN and the screened hybrid HSE06 each relaxed all the atoms, at a fixed lattice. Each cell is a periodic stack of 200 to 350 atoms or so, and a charge's images are corrected for in a model of layered dielectrics. Each charge has the lowest form that a search found near that site with the charge kept at the defect. Where a level lies outside the stack's gap, one of its charges is only metastable, and may lie several eV over a form that gives its carrier to the bands. A layer's band edges are calculated apart, in the same functional on a k-mesh, and lined up by the potential at its inner atoms. They are the bulk material's, and lack a thin layer's confinement, though a monolayer's are those of the lone sheet. A crystal's have r²SCAN's shift from spin–orbit coupling, which nothing else has, and a glass's lie in the tails of its bands. Against 10 measured levels of dangling bonds at Si and SiC under SiO₂, HSE06 was 0.58 eV off on average (28% of the gap). That failed our check, as it did no better between like cases than predicting no change. On Si its +1/0 levels were on average 0.31 eV too low (28%), and its 0/−1 levels 0.13 eV too high (12%). On SiC those of a C adatom over a second-layer C, which may not be the measured centre, were 2.01 eV too high (62%). Against 46 measured levels of main-group defects in bulk crystals, placed in the middle of such stacks' channels, HSE06 gave a value for 43, and was 0.13 eV off on average (7% of the gap). That missed our marks, but beat predicting no change between like cases. Against 24 measured levels of transition metals placed likewise, HSE06 was 0.18 eV off on average (13% of the gap). That passed our check. Against 9 measured levels in insulators, which are less surely assigned, HSE06 gave a value for 7, and was 0.54 eV off on average (8% of the insulator's calculated gap), mostly too low. That missed our marks, but beat predicting no change between like cases. Against 36 measured valence offsets at insulators, HSE06 was 0.73 eV off on average (36% of their size), mostly too low. That missed our marks, but beat predicting no change between like cases. HSE06's isotropic hyperfine couplings were a median of 22% from 9 measured ones. That missed our marks, but beat predicting no change between like cases."], "members": [{"member": "0%: interstitial H, 4.8 Å into the monoclinic HfO₂ from interface 1, monoclinic HfO₂(001) under amorphous SiO₂ (started beside O52), from the valence edge of monoclinic HfO₂", "note": "In HSE06's charge 0 the H is no atom or hydride, but still a proton on an anion, and each electron beyond charge +1 lies on the stack's own atoms beside it.", "HSE06": -2.65, "HISS": -3.26, "r²SCAN": -1.84}, {"member": "100%: interstitial H, 4.8 Å into the monoclinic ZrO₂ from interface 1, monoclinic ZrO₂(001) under amorphous SiO₂ (started beside O52), from the valence edge of monoclinic ZrO₂", "note": "In charge −1 the atoms ended in different forms in HSE06 and r²SCAN, so part of their difference is one of structure. In HSE06's charge 0 the H is no atom or hydride, but still a proton on an anion, and each electron beyond charge +1 lies on the stack's own atoms beside it.", "HSE06": -2.72, "HISS": -3.33, "r²SCAN": -1.96}], "agreement": {"margin": 0.05, "all methods": {"on_each_member's_sign": {"agree": 2, "disagree": 0}, "on_each_pair's_order": {"agree": 1, "disagree": 0}}, "HISS against HSE06": {"on_each_member's_sign": {"agree": 2, "disagree": 0}, "on_each_pair's_order": {"agree": 1, "disagree": 0}, "mean_difference": -0.61, "mean_absolute_difference_as_percent_of_the_mean_size": 22.7, "mean_absolute_difference_in_changes_between_members_as_percent_of_their_mean_size": 0.0}, "r²SCAN against HSE06": {"on_each_member's_sign": {"agree": 2, "disagree": 0}, "on_each_pair's_order": {"agree": 1, "disagree": 0}, "mean_difference": 0.785, "mean_absolute_difference_as_percent_of_the_mean_size": 29.2, "mean_absolute_difference_in_changes_between_members_as_percent_of_their_mean_size": 71.4}}}, {"quantity": "the level +1/0, in eV over the valence edge that each member names", "methods_and_checks": ["Plane-wave PAW DFT, with waves that fade out about a cutoff of 510 eV and end at 561, the one k-point (¼, ¼, ¼) and 0.01 eV of Gaussian smearing. The meta-GGA r²SCAN and the screened hybrid HSE06 each relaxed all the atoms, at a fixed lattice. Each cell is a periodic stack of 200 to 350 atoms or so, and a charge's images are corrected for in a model of layered dielectrics. Each charge has the lowest form that a search found near that site with the charge kept at the defect. Where a level lies outside the stack's gap, one of its charges is only metastable, and may lie several eV over a form that gives its carrier to the bands. A layer's band edges are calculated apart, in the same functional on a k-mesh, and lined up by the potential at its inner atoms. They are the bulk material's, and lack a thin layer's confinement, though a monolayer's are those of the lone sheet. A crystal's have r²SCAN's shift from spin–orbit coupling, which nothing else has, and a glass's lie in the tails of its bands. Against 10 measured levels of dangling bonds at Si and SiC under SiO₂, HSE06 was 0.58 eV off on average (28% of the gap). That failed our check, as it did no better between like cases than predicting no change. On Si its +1/0 levels were on average 0.31 eV too low (28%), and its 0/−1 levels 0.13 eV too high (12%). On SiC those of a C adatom over a second-layer C, which may not be the measured centre, were 2.01 eV too high (62%). Against 46 measured levels of main-group defects in bulk crystals, placed in the middle of such stacks' channels, HSE06 gave a value for 43, and was 0.13 eV off on average (7% of the gap). That missed our marks, but beat predicting no change between like cases. Against 24 measured levels of transition metals placed likewise, HSE06 was 0.18 eV off on average (13% of the gap). That passed our check. Against 9 measured levels in insulators, which are less surely assigned, HSE06 gave a value for 7, and was 0.54 eV off on average (8% of the insulator's calculated gap), mostly too low. That missed our marks, but beat predicting no change between like cases. Against 36 measured valence offsets at insulators, HSE06 was 0.73 eV off on average (36% of their size), mostly too low. That missed our marks, but beat predicting no change between like cases. HSE06's isotropic hyperfine couplings were a median of 22% from 9 measured ones. That missed our marks, but beat predicting no change between like cases."], "members": [{"member": "0%: interstitial H, in charge +1, 4.8 Å into the monoclinic HfO₂ from interface 1, monoclinic HfO₂(001) under amorphous SiO₂; in charge 0, 4.7 Å into the monoclinic HfO₂ from interface 1, monoclinic HfO₂(001) under amorphous SiO₂ (started beside O52), from the valence edge of monoclinic HfO₂", "note": "In HSE06 these two charges are never the lowest together. In HSE06's charge 0 the H is no atom or hydride, but still a proton on an anion, and each electron beyond charge +1 lies on the stack's own atoms beside it.", "HSE06": 5.33, "HISS": 6.08, "TASK": 5.08, "r²SCAN": 4.48}, {"member": "100%: interstitial H, in charge +1, 4.8 Å into the monoclinic ZrO₂ from interface 1, monoclinic ZrO₂(001) under amorphous SiO₂; in charge 0, 4.7 Å into the monoclinic ZrO₂ from interface 1, monoclinic ZrO₂(001) under amorphous SiO₂ (started beside O52), from the valence edge of monoclinic ZrO₂", "note": "In HSE06 these two charges are never the lowest together. In charge −1 the atoms ended in different forms in HSE06 and r²SCAN, so part of their difference is one of structure. In HSE06's charge 0 the H is no atom or hydride, but still a proton on an anion, and each electron beyond charge +1 lies on the stack's own atoms beside it.", "HSE06": 4.93, "HISS": 5.66, "TASK": 4.64, "r²SCAN": 4.11}], "agreement": {"margin": 0.05, "HISS against HSE06": {"on_each_member's_sign": {"agree": 2, "disagree": 0}, "on_each_pair's_order": {"agree": 1, "disagree": 0}, "mean_difference": 0.74, "mean_absolute_difference_as_percent_of_the_mean_size": 14.4, "mean_absolute_difference_in_changes_between_members_as_percent_of_their_mean_size": 5.0}, "TASK against HSE06": {"on_each_member's_sign": {"agree": 2, "disagree": 0}, "on_each_pair's_order": {"agree": 1, "disagree": 0}, "mean_difference": -0.27, "mean_absolute_difference_as_percent_of_the_mean_size": 5.3, "mean_absolute_difference_in_changes_between_members_as_percent_of_their_mean_size": 10.0}, "r²SCAN against HSE06": {"on_each_member's_sign": {"agree": 2, "disagree": 0}, "on_each_pair's_order": {"agree": 1, "disagree": 0}, "mean_difference": -0.835, "mean_absolute_difference_as_percent_of_the_mean_size": 16.3, "mean_absolute_difference_in_changes_between_members_as_percent_of_their_mean_size": 7.5}}}, {"quantity": "the level +1/−1, in eV over the valence edge that each member names", "methods_and_checks": ["Plane-wave PAW DFT, with waves that fade out about a cutoff of 510 eV and end at 561, the one k-point (¼, ¼, ¼) and 0.01 eV of Gaussian smearing. The meta-GGA r²SCAN and the screened hybrid HSE06 each relaxed all the atoms, at a fixed lattice. Each cell is a periodic stack of 200 to 350 atoms or so, and a charge's images are corrected for in a model of layered dielectrics. Each charge has the lowest form that a search found near that site with the charge kept at the defect. Where a level lies outside the stack's gap, one of its charges is only metastable, and may lie several eV over a form that gives its carrier to the bands. A layer's band edges are calculated apart, in the same functional on a k-mesh, and lined up by the potential at its inner atoms. They are the bulk material's, and lack a thin layer's confinement, though a monolayer's are those of the lone sheet. A crystal's have r²SCAN's shift from spin–orbit coupling, which nothing else has, and a glass's lie in the tails of its bands. Against 10 measured levels of dangling bonds at Si and SiC under SiO₂, HSE06 was 0.58 eV off on average (28% of the gap). That failed our check, as it did no better between like cases than predicting no change. On Si its +1/0 levels were on average 0.31 eV too low (28%), and its 0/−1 levels 0.13 eV too high (12%). On SiC those of a C adatom over a second-layer C, which may not be the measured centre, were 2.01 eV too high (62%). Against 46 measured levels of main-group defects in bulk crystals, placed in the middle of such stacks' channels, HSE06 gave a value for 43, and was 0.13 eV off on average (7% of the gap). That missed our marks, but beat predicting no change between like cases. Against 24 measured levels of transition metals placed likewise, HSE06 was 0.18 eV off on average (13% of the gap). That passed our check. Against 9 measured levels in insulators, which are less surely assigned, HSE06 gave a value for 7, and was 0.54 eV off on average (8% of the insulator's calculated gap), mostly too low. That missed our marks, but beat predicting no change between like cases. Against 36 measured valence offsets at insulators, HSE06 was 0.73 eV off on average (36% of their size), mostly too low. That missed our marks, but beat predicting no change between like cases. HSE06's isotropic hyperfine couplings were a median of 22% from 9 measured ones. That missed our marks, but beat predicting no change between like cases."], "members": [{"member": "0%: interstitial H, in charge +1, 4.8 Å into the monoclinic HfO₂ from interface 1, monoclinic HfO₂(001) under amorphous SiO₂; in charge −1, 4.5 Å into the monoclinic HfO₂ from interface 1, monoclinic HfO₂(001) under amorphous SiO₂ (started beside O52), from the valence edge of monoclinic HfO₂", "note": "In HSE06's charge 0 the H is no atom or hydride, but still a proton on an anion, and each electron beyond charge +1 lies on the stack's own atoms beside it.", "HSE06": 4.04, "HISS": 4.7, "TASK": 3.55, "r²SCAN": 3.23}, {"member": "100%: interstitial H, in charge +1, 4.8 Å into the monoclinic ZrO₂ from interface 1, monoclinic ZrO₂(001) under amorphous SiO₂; in charge −1, 4.6 Å into the monoclinic ZrO₂ from interface 1, monoclinic ZrO₂(001) under amorphous SiO₂ (started beside O52), from the valence edge of monoclinic ZrO₂", "note": "In charge −1 the atoms ended in different forms in HSE06 and r²SCAN, so part of their difference is one of structure. In HSE06's charge 0 the H is no atom or hydride, but still a proton on an anion, and each electron beyond charge +1 lies on the stack's own atoms beside it.", "HSE06": 3.98, "HISS": 4.64, "TASK": 3.51, "r²SCAN": 3.2}], "agreement": {"margin": 0.05, "HISS against HSE06": {"on_each_member's_sign": {"agree": 2, "disagree": 0}, "on_each_pair's_order": {"agree": 1, "disagree": 0}, "mean_difference": 0.66, "mean_absolute_difference_as_percent_of_the_mean_size": 16.5, "mean_absolute_difference_in_changes_between_members_as_percent_of_their_mean_size": 0.0}, "TASK against HSE06": {"on_each_member's_sign": {"agree": 2, "disagree": 0}, "on_each_pair's_order": {"agree": 0, "disagree": 0, "too_close_to_tell": 1}, "mean_difference": -0.48, "mean_absolute_difference_as_percent_of_the_mean_size": 12.0, "mean_absolute_difference_in_changes_between_members_as_percent_of_their_mean_size": 33.3}, "r²SCAN against HSE06": {"on_each_member's_sign": {"agree": 2, "disagree": 0}, "on_each_pair's_order": {"agree": 0, "disagree": 0, "too_close_to_tell": 1}, "mean_difference": -0.795, "mean_absolute_difference_as_percent_of_the_mean_size": 19.8, "mean_absolute_difference_in_changes_between_members_as_percent_of_their_mean_size": 50.0}}}, {"quantity": "the level 0/−1, in eV over the valence edge that each member names", "methods_and_checks": ["Plane-wave PAW DFT, with waves that fade out about a cutoff of 510 eV and end at 561, the one k-point (¼, ¼, ¼) and 0.01 eV of Gaussian smearing. The meta-GGA r²SCAN and the screened hybrid HSE06 each relaxed all the atoms, at a fixed lattice. Each cell is a periodic stack of 200 to 350 atoms or so, and a charge's images are corrected for in a model of layered dielectrics. Each charge has the lowest form that a search found near that site with the charge kept at the defect. Where a level lies outside the stack's gap, one of its charges is only metastable, and may lie several eV over a form that gives its carrier to the bands. A layer's band edges are calculated apart, in the same functional on a k-mesh, and lined up by the potential at its inner atoms. They are the bulk material's, and lack a thin layer's confinement, though a monolayer's are those of the lone sheet. A crystal's have r²SCAN's shift from spin–orbit coupling, which nothing else has, and a glass's lie in the tails of its bands. Against 10 measured levels of dangling bonds at Si and SiC under SiO₂, HSE06 was 0.58 eV off on average (28% of the gap). That failed our check, as it did no better between like cases than predicting no change. On Si its +1/0 levels were on average 0.31 eV too low (28%), and its 0/−1 levels 0.13 eV too high (12%). On SiC those of a C adatom over a second-layer C, which may not be the measured centre, were 2.01 eV too high (62%). Against 46 measured levels of main-group defects in bulk crystals, placed in the middle of such stacks' channels, HSE06 gave a value for 43, and was 0.13 eV off on average (7% of the gap). That missed our marks, but beat predicting no change between like cases. Against 24 measured levels of transition metals placed likewise, HSE06 was 0.18 eV off on average (13% of the gap). That passed our check. Against 9 measured levels in insulators, which are less surely assigned, HSE06 gave a value for 7, and was 0.54 eV off on average (8% of the insulator's calculated gap), mostly too low. That missed our marks, but beat predicting no change between like cases. Against 36 measured valence offsets at insulators, HSE06 was 0.73 eV off on average (36% of their size), mostly too low. That missed our marks, but beat predicting no change between like cases. HSE06's isotropic hyperfine couplings were a median of 22% from 9 measured ones. That missed our marks, but beat predicting no change between like cases."], "members": [{"member": "0%: interstitial H, in charge 0, 4.7 Å into the monoclinic HfO₂ from interface 1, monoclinic HfO₂(001) under amorphous SiO₂; in charge −1, 4.5 Å into the monoclinic HfO₂ from interface 1, monoclinic HfO₂(001) under amorphous SiO₂ (started beside O52), from the valence edge of monoclinic HfO₂", "note": "In HSE06 these two charges are never the lowest together. In HSE06's charge 0 the H is no atom or hydride, but still a proton on an anion, and each electron beyond charge +1 lies on the stack's own atoms beside it.", "HSE06": 2.74, "HISS": 3.31, "TASK": 2.03, "r²SCAN": 1.97}, {"member": "100%: interstitial H, in charge 0, 4.7 Å into the monoclinic ZrO₂ from interface 1, monoclinic ZrO₂(001) under amorphous SiO₂; in charge −1, 4.6 Å into the monoclinic ZrO₂ from interface 1, monoclinic ZrO₂(001) under amorphous SiO₂ (started beside O52), from the valence edge of monoclinic ZrO₂", "note": "In HSE06 these two charges are never the lowest together. In charge −1 the atoms ended in different forms in HSE06 and r²SCAN, so part of their difference is one of structure. In HSE06's charge 0 the H is no atom or hydride, but still a proton on an anion, and each electron beyond charge +1 lies on the stack's own atoms beside it.", "HSE06": 3.03, "HISS": 3.62, "TASK": 2.38, "r²SCAN": 2.3}], "agreement": {"margin": 0.05, "HISS against HSE06": {"on_each_member's_sign": {"agree": 2, "disagree": 0}, "on_each_pair's_order": {"agree": 1, "disagree": 0}, "mean_difference": 0.58, "mean_absolute_difference_as_percent_of_the_mean_size": 20.1, "mean_absolute_difference_in_changes_between_members_as_percent_of_their_mean_size": 6.9}, "TASK against HSE06": {"on_each_member's_sign": {"agree": 2, "disagree": 0}, "on_each_pair's_order": {"agree": 1, "disagree": 0}, "mean_difference": -0.68, "mean_absolute_difference_as_percent_of_the_mean_size": 23.6, "mean_absolute_difference_in_changes_between_members_as_percent_of_their_mean_size": 20.7}, "r²SCAN against HSE06": {"on_each_member's_sign": {"agree": 2, "disagree": 0}, "on_each_pair's_order": {"agree": 1, "disagree": 0}, "mean_difference": -0.75, "mean_absolute_difference_as_percent_of_the_mean_size": 26.0, "mean_absolute_difference_in_changes_between_members_as_percent_of_their_mean_size": 13.8}}}]}